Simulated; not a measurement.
{"formula": "Mg2ZnO3", "space_group": "P-3m1", "property": "effective masses", "method": {"name": "r²SCAN without spin–orbit coupling or phonons, as the bare bands' conductivity masses, averaged over each edge's carriers at 300 K", "program": "The DFT code and BoltzTraP2 26.3.1", "known_error": "In our tests against HSE06 with spin–orbit coupling, r²SCAN's mean masses were 8% off for the electrons of 12 semiconductors and 13% off for the holes of nine, which were mostly too light."}, "notes": ["A carrier's mass is the harmonic mean over directions.", "The distance to the next band is the least at one k-point, among the states within 0.1 eV of the edge.", "The remaining notes are on the crystal's structure and ground state.", "The gap in r²SCAN is typically 20 to 30% too narrow, by our tests."], "caution": "The crystal's structure or ground state is in some doubt; see the notes after the results.", "structure": {"cell": {"a": 2.991, "c": 7.307}, "sites": [["Mg", "2d", "1/3", "2/3", 0.3341], ["Zn", "1a", 0, 0, 0], ["O", "1b", 0, 0, 0.5], ["O", "2d", "1/3", "2/3", 0.8283]], "relaxed_in": "r²SCAN", "starting_structure": "a calculated one from the Materials Project"}, "values": {"electron_mass_mₑ": 0.35, "electron_masses_by_direction_mₑ": {"in the ab plane": 0.34, "along c": 0.35}, "electron_density_of_states_mass_mₑ": 0.34, "effective_density_of_conduction_states_at_300_K_per_cm3": 5e+18, "conduction_bottom_at": "Γ", "distance_to_the_next_conduction_band_eV": 3.25, "hole_mass_mₑ": 2.7, "hole_masses_by_direction_mₑ": {"in the ab plane": 2.1, "along c": 6.0}, "hole_density_of_states_mass_mₑ": 4.5, "effective_density_of_valence_states_at_300_K_per_cm3": 2.4e+20, "valence_top_at": "A", "distance_to_the_next_valence_band_eV": 0.0}, "ground_state": {"method": "r²SCAN", "program": "dft", "energy_above_hull_meV_per_atom": 34, "magnetic_order": "none"}, "notes_on_the_results": {"notes": ["Two bands meet at the valence top.", "The remaining notes are on the crystal's structure and ground state.", "Learned potentials relaxed some other structures of this formula and put them higher, and DFT didn't calculate them, so one may still be lower."]}, "run_times": {"this_property": ["r²SCAN single point with band energies, 5 runs (6 atoms, 243 k-points): from 3 s (bands at 175 k-points) to 6 s (bands at 280 k-points) on 4 vCPUs (AMD EPYC), summing to 21 s.", "BoltzTraP2, band interpolation and Boltzmann transport (6 atoms, 3 bands, 542 irreducible k-points): 9 s on 4 vCPUs (AMD EPYC).", "Together these used 2.0 vCPU-minutes."]}}